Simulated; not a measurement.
{"subject": "Diffusion of Ag in place of Si, with one Si vacancy, along the Σ5 (310)[001] symmetric tilt boundary of CoSi2 (fluorite)", "series": ["Vacancies, alone or with a guest, diffusing along the Σ5 (310)[001] symmetric tilt boundary of CoSi2 (fluorite), in which the moving element changes", "Diffusion of Ag in place of Si, with one Si vacancy, along grain boundaries of CoSi2 (fluorite), in which the boundary changes"], "method": "Plane-wave PAW r²SCAN, at a cutoff of 510 eV, with no spin–orbit coupling, zero-point energy, tunnelling or entropy. The periodic cell has 174 sites and one defect, 8.4 Å from its images. Its size is fixed, as are the atoms at its second boundary, 12.4 Å away. The perfect crystal's cell has 96 sites, and meshes that are about as dense. A learned potential proposed the defect's forms and the hops between them, some of several atoms at once, within about 4.5 Å of the boundary. An optimiser of ours then relaxed on r²SCAN's forces the forms that might be lowest, and the forms and saddles of the lowest routes, aiming at 0.03 eV/Å, on 4 k-points and with a Gaussian smearing of 0.25 eV. Those runs had no spin. It passed by those of the host's hops that the potential, corrected by the case's DFT results, put about 0.3 eV or more under their route's top. For some lesser hop it found only a path that stays under the route's top, and no saddle. Hops in which atoms pass from site to site in a ring round the cell, or that take an antisite about half its width from the rest of the defect, were left out. Each relaxed hop was traced from end to end, in steps that move no atom by more than about 1 Å, so a short one may have no points but its ends and its top. No frequencies were calculated. Each energy is a single point on 26 k-points, with a search for lower electronic states, extrapolated from a smearing of 0.15 eV. There the program solves a few k-points and interpolates to the rest, and the search's trials take a coarser mesh. The other methods are such single points on r²SCAN's deciding structures, on 26 k-points, scaled to their own volume of CoSi2: PBEsol (390 eV, lengths × 0.9993) and RPBE (390 eV, lengths × 1.0144). Lengths, charges and moments are r²SCAN's. A route is a chain of hops that carries Ag on without end, at least partly along the named direction, and its migration barrier is its highest point over that defect's lowest form. A guest and its vacancy or extra atom travel together, within about half the cell's width, so routes on which they part are left out. The perfect crystal's search was also given the hops of a route that a separate search of ours had found. Of the host's atoms only Si was sent from site to site, so forms and routes with antisites weren't sought, though any that turned up count. They could raise or lower the barrier. Each migration barrier counts from the lowest state in its own cell, so where the boundary binds the mover it can have a higher one than the crystal and still carry more.", "known_errors": "In random cases without a gap, a second search, twice as hard and on another potential, changed the easiest direction's value by 0.03 eV on average (2% of the mean value), and by over 0.1 eV in 4 of 32, and the other direction's by 0.02 eV on average (1% of the mean value), and by over 0.1 eV in 3 of 32. In tests, mostly of metals' grain boundaries, a new search in a cell of about twice the area changed the easiest direction's value by 0.15 eV on average (8% of the mean value), and by over 0.1 eV in 7 of 12, and the other direction's by 0.13 eV on average (6% of the mean value), and by over 0.1 eV in 3 of 11. One ordered boundary or interface at 0 K isn't a real one, which is more disordered and has many routes. ", "lab_check": "Too few measurements could be compared to pass or fail our migration barriers in conducting compounds. The mean error of r²SCAN was 1.56 eV for 3 loosely measured activation energies of guests in films of TiN (205% of their size, with all of ours too high). Such measurements disagree widely, and a film may have open gaps between its grains.", "clean_boundary": {"method": "r²SCAN", "crystal": "fluorite", "sigma": 5, "disorientation_deg": 36.87, "energy_J_m2": 1.29, "excess_volume_A": 0.22, "roomiest_hole_radius_A": 2.49, "roomiest_hole_radius_in_the_bulk_A": 2.3, "repeat_in_coincidence_cells": 2, "found_by": "A search of 6,984 trials on interatomic potentials, ranked by the learned PET-MAD, varied the grains' slide, the boundary's number of atoms and its repeat, at the crystal's composition. r²SCAN relaxed the lowest candidates, and this is the lowest of those that ended soundly, or the simplest that ties with it. Another form lies within 3% of its energy."}, "doubts": ["At the boundary a lone Si vacancy's lowest form has antisites in r²SCAN. Those weren't sought systematically beside the guest, so the pair may be only metastable, and its values don't compare with that vacancy's.", "Some of these results are doubtful; see the notes after them."], "in_the_perfect_crystal": [{"defect": "Ag in place of Si, with one Si vacancy", "searched": {"PET-MAD": {"starts": 109, "forms": 22, "paths": 46}, "r²SCAN": {"forms": 13, "paths": 11, "further_tops_looked_at": 1}}, "forms": [{"form": "A", "Ag": {"neighbours_A": {"Co": [2.57], "Si": [2.58, 2.59, 2.73, 2.73]}, "next_atom_beyond_those_A": 3.02, "Voronoi_volume_A3": 18.3, "from_the_nearest_Si_site_A": 1.34, "Bader_charge_e": -0.07}, "emptiest_Si_site_before_it_was_emptied": {"neighbours_A": {"Co": [2.3, 2.3, 2.3, 2.3], "Si": [2.66, 2.66, 2.66, 2.66, 2.66, 2.66]}, "next_atom_beyond_those_A": 3.76, "Voronoi_volume_A3": 13.5}, "nearest_atom_to_that_site_now_A": 1.68, "Ag_to_that_A": 1.68, "host_atoms_well_off_their_sites": 1, "over_the_lowest_form_eV": {"r²SCAN": 0.0}}, {"form": "B", "Ag": {"neighbours_A": {"Si": [2.49, 2.49, 2.5], "Co": [2.57, 2.57, 2.57]}, "next_atom_beyond_those_A": 2.99, "Voronoi_volume_A3": 16.6, "from_the_nearest_Si_site_A": 0.52, "Bader_charge_e": -0.21}, "emptiest_Si_site_before_it_was_emptied": {"neighbours_A": {"Co": [2.3, 2.3, 2.3, 2.3], "Si": [2.66, 2.66, 2.66, 2.66, 2.66, 2.66]}, "next_atom_beyond_those_A": 3.76, "Voronoi_volume_A3": 13.5}, "nearest_atom_to_that_site_now_A": 2.12, "Ag_to_that_A": 4.09, "host_atoms_well_off_their_sites": 1, "over_the_lowest_form_eV": {"r²SCAN": 0.61}}, {"form": "C", "Ag": {"neighbours_A": {"Si": [2.49, 2.49, 2.53], "Co": [2.57, 2.57, 2.61]}, "next_atom_beyond_those_A": 3.04, "Voronoi_volume_A3": 17.5, "from_the_nearest_Si_site_A": 0.62, "Bader_charge_e": -0.19}, "emptiest_Si_site_before_it_was_emptied": {"neighbours_A": {"Co": [2.3, 2.3, 2.3, 2.3], "Si": [2.66, 2.66, 2.66, 2.66, 2.66, 2.66]}, "next_atom_beyond_those_A": 3.76, "Voronoi_volume_A3": 13.5}, "nearest_atom_to_that_site_now_A": 2.16, "Ag_to_that_A": 3.24, "host_atoms_well_off_their_sites": 1, "over_the_lowest_form_eV": {"r²SCAN": 0.89}}], "main_hops": [{"hop": 1, "between_forms": ["C", "C"], "atoms_that_move_A": [["Ag", 2.69]], "Ag_at_the_top": {"neighbours_A": {"Si": [2.39, 2.39, 2.71, 2.71, 2.72, 2.74], "Co": [2.86]}, "next_atom_beyond_those_A": 3.37, "Voronoi_volume_A3": 18.6, "Bader_charge_e": -0.33}, "top_over_its_two_ends_eV": {"r²SCAN": [0.44, 0.44]}, "top_over_the_lowest_form_eV": {"r²SCAN": 1.33}}, {"hop": 2, "between_forms": ["B", "C"], "atoms_that_move_A": [["Si", 2.71]], "Si_at_the_top": {"neighbours_A": {"Co": [2.31], "Si": [2.6, 2.6, 2.64, 2.64]}, "next_atom_beyond_those_A": 2.92, "Voronoi_volume_A3": 16.8, "Bader_charge_e": 0.15}, "top_over_its_two_ends_eV": {"r²SCAN": [1.18, 0.9]}, "top_over_the_lowest_form_eV": {"r²SCAN": 1.79}}], "lowest_route_in_any_direction": {"hops_in_a_repeat": 9, "repeat_A": 3.76, "highest_hop": 2, "migration_barrier_eV": {"r²SCAN": 1.79, "PBEsol": 1.51, "RPBE": 1.49}}}], "at_the_boundary": [{"defect": "Ag in place of Si, with one Si vacancy", "searched": {"PET-MAD": {"starts": 694, "forms": 385, "paths": 591}, "r²SCAN": {"forms": 73, "paths": 30, "further_tops_looked_at": 49}}, "forms": [{"form": "A", "Ag": {"height_A": 1.23, "neighbours_A": {"Si": [2.57, 2.58, 3.01, 3.02, 3.08, 3.15], "Co": [2.68, 2.85, 2.85, 2.88]}, "next_atom_beyond_those_A": 3.22, "Voronoi_volume_A3": 18.6, "from_the_nearest_Si_site_A": 1.17, "Bader_charge_e": -0.04}, "emptiest_Si_site_before_it_was_emptied": {"height_A": 0.96, "neighbours_A": {"Co": [2.18], "Si": [2.39, 2.44, 2.46, 2.51, 2.67, 2.7]}, "next_atom_beyond_those_A": 3.3, "Voronoi_volume_A3": 15.0}, "nearest_atom_to_that_site_now_A": 1.3, "Ag_to_that_A": 1.3, "over_the_lowest_form_eV": {"r²SCAN": 0.0}}, {"form": "B", "Ag": {"height_A": 1.32, "neighbours_A": {"Si": [2.53, 2.56, 2.78, 3.13, 3.13], "Co": [2.65, 2.77, 2.86, 2.9]}, "next_atom_beyond_those_A": 3.24, "Voronoi_volume_A3": 18.2, "from_the_nearest_Si_site_A": 1.1, "Bader_charge_e": -0.07}, "emptiest_Si_site_before_it_was_emptied": {"height_A": 0.96, "neighbours_A": {"Co": [2.18], "Si": [2.39, 2.44, 2.46, 2.51, 2.67, 2.7]}, "next_atom_beyond_those_A": 3.3, "Voronoi_volume_A3": 15.0}, "nearest_atom_to_that_site_now_A": 1.41, "Ag_to_that_A": 1.41, "over_the_lowest_form_eV": {"r²SCAN": 0.21}}, {"form": "C", "Ag": {"height_A": 1.42, "neighbours_A": {"Co": [2.44, 2.49, 2.64, 2.69], "Si": [2.63, 2.67, 2.86, 2.88]}, "next_atom_beyond_those_A": 3.16, "Voronoi_volume_A3": 17.7, "from_the_nearest_Si_site_A": 0.68, "Bader_charge_e": -0.05}, "emptiest_Si_site_before_it_was_emptied": {"height_A": 0.02, "neighbours_A": {"Co": [2.24, 2.26, 2.27], "Si": [2.42, 2.46, 2.46, 2.66]}, "next_atom_beyond_those_A": 2.93, "Voronoi_volume_A3": 13.5}, "nearest_atom_to_that_site_now_A": 1.78, "Ag_to_that_A": 1.78, "over_the_lowest_form_eV": {"r²SCAN": 0.73}}, {"form": "D", "Ag": {"height_A": 0.07, "neighbours_A": {"Si": [2.47, 2.71, 2.78, 3.01], "Co": [2.53, 2.63, 2.77, 2.77, 2.8]}, "next_atom_beyond_those_A": 3.24, "Voronoi_volume_A3": 17.3, "from_the_nearest_Si_site_A": 0.42, "Bader_charge_e": -0.1}, "emptiest_Si_site_before_it_was_emptied": {"height_A": 1.17, "neighbours_A": {"Co": [2.21, 2.3, 2.38], "Si": [2.41, 2.56, 2.59, 2.6, 2.67, 2.79]}, "next_atom_beyond_those_A": 3.48, "Voronoi_volume_A3": 13.8}, "nearest_atom_to_that_site_now_A": 2.13, "Ag_to_that_A": 2.18, "over_the_lowest_form_eV": {"r²SCAN": 1.63}}, {"form": "E", "Ag": {"height_A": 0.07, "neighbours_A": {"Si": [2.51, 2.51, 2.67, 2.69], "Co": [2.54, 2.64, 2.68, 2.7, 2.75]}, "next_atom_beyond_those_A": 3.05, "Voronoi_volume_A3": 15.9, "from_the_nearest_Si_site_A": 0.19, "Bader_charge_e": -0.16, "moment_muB": 0.01}, "emptiest_Si_site_before_it_was_emptied": {"height_A": 1.15, "neighbours_A": {"Co": [2.25, 2.28, 2.49, 2.52], "Si": [2.38, 2.63, 2.64, 2.77, 2.79]}, "next_atom_beyond_those_A": 3.4, "Voronoi_volume_A3": 14.2}, "nearest_atom_to_that_site_now_A": 2.09, "Ag_to_that_A": 3.22, "over_the_lowest_form_eV": {"r²SCAN": 2.06}}, {"form": "F", "Ag": {"height_A": 0.94, "neighbours_A": {"Co": [2.45, 2.6, 2.89, 3.05], "Si": [2.51, 2.53, 2.7, 3.02]}, "next_atom_beyond_those_A": 3.12, "Voronoi_volume_A3": 17.7, "from_the_nearest_Si_site_A": 1.32, "Bader_charge_e": -0.14}, "emptiest_Si_site_before_it_was_emptied": {"height_A": 1.17, "neighbours_A": {"Co": [2.21, 2.3, 2.38], "Si": [2.41, 2.56, 2.59, 2.6, 2.67, 2.79]}, "next_atom_beyond_those_A": 3.48, "Voronoi_volume_A3": 13.8}, "nearest_atom_to_that_site_now_A": 1.65, "Ag_to_that_A": 1.65, "over_the_lowest_form_eV": {"r²SCAN": 2.19}}, {"form": "G", "Ag": {"height_A": 1.95, "neighbours_A": {"Si": [2.39, 2.52, 2.7, 2.88, 2.93, 3.02], "Co": [2.46, 2.56, 2.6, 2.62]}, "next_atom_beyond_those_A": 3.55, "Voronoi_volume_A3": 16.3, "from_the_nearest_Si_site_A": 0.42, "Bader_charge_e": -0.16}, "emptiest_Si_site_before_it_was_emptied": {"height_A": 1.83, "neighbours_A": {"Co": [2.33, 2.34, 2.38, 2.58], "Si": [2.54, 2.61, 2.64, 2.71, 2.93, 2.94]}, "next_atom_beyond_those_A": 3.3, "Voronoi_volume_A3": 14.5}, "nearest_atom_to_that_site_now_A": 2.35, "Ag_to_that_A": 2.35, "over_the_lowest_form_eV": {"r²SCAN": 2.2}}, {"form": "H", "Ag": {"height_A": 0.99, "neighbours_A": {"Si": [2.36, 2.6, 2.78, 2.79, 2.87], "Co": [2.49, 2.53, 2.65, 2.78]}, "next_atom_beyond_those_A": 3.35, "Voronoi_volume_A3": 16.4, "from_the_nearest_Si_site_A": 0.3, "Bader_charge_e": -0.26, "moment_muB": 0.01}, "emptiest_Si_site_before_it_was_emptied": {"height_A": 0.19, "neighbours_A": {"Co": [2.34, 2.4, 2.51, 2.51, 2.52], "Si": [2.54, 2.56, 2.58, 2.66, 2.94]}, "next_atom_beyond_those_A": 3.38, "Voronoi_volume_A3": 13.6}, "nearest_atom_to_that_site_now_A": 2.42, "Ag_to_that_A": 3.15, "over_the_lowest_form_eV": {"r²SCAN": 2.35}}], "main_hops": [{"hop": 1, "between_forms": ["one that isn't listed", "one that isn't listed"], "atoms_that_move_A": [["Ag", 2.78], ["Si", 2.28]], "Ag_at_the_top": {"height_A": 2.18, "neighbours_A": {"Co": [2.42, 2.47, 2.67], "Si": [2.46, 2.62, 2.65, 2.83]}, "next_atom_beyond_those_A": 3.09, "Voronoi_volume_A3": 17.6, "Bader_charge_e": -0.06}, "top_over_the_lowest_form_eV": {"r²SCAN": 2.53}}, {"hop": 2, "between_forms": ["B", "A"], "atoms_that_move_A": [["Si", 2.86], ["Ag", 1.91]], "Ag_at_the_top": {"height_A": 0.59, "neighbours_A": {"Si": [2.38, 2.46, 2.53, 2.65, 2.71], "Co": [2.49, 2.7]}, "next_atom_beyond_those_A": 3.29, "Voronoi_volume_A3": 17.2, "Bader_charge_e": -0.34}, "top_over_its_two_ends_eV": {"r²SCAN": [2.4, 2.61]}, "top_over_the_lowest_form_eV": {"r²SCAN": 2.61}}, {"hop": 3, "between_forms": ["G", "C"], "atoms_that_move_A": [["Si", 2.91]], "Si_at_the_top": {"height_A": 0.04, "neighbours_A": {"Co": [2.26, 2.46, 2.9], "Ag": [2.45], "Si": [2.46, 2.69, 2.77, 2.87]}, "next_atom_beyond_those_A": 3.03, "Voronoi_volume_A3": 15.7, "Bader_charge_e": 0.33}, "top_over_its_two_ends_eV": {"r²SCAN": [0.41, 1.88]}, "top_over_the_lowest_form_eV": {"r²SCAN": 2.61}}, {"hop": 4, "between_forms": ["F", "H"], "atoms_that_move_A": [["Si", 2.78], ["Ag", 1.07]], "Ag_at_the_top": {"height_A": 1.12, "neighbours_A": {"Si": [2.42, 2.55, 2.62, 2.62, 2.72], "Co": [2.49, 2.53, 2.63, 2.65]}, "next_atom_beyond_those_A": 3.31, "Voronoi_volume_A3": 14.7, "Bader_charge_e": -0.31, "moment_muB": 0.0}, "top_over_its_two_ends_eV": {"r²SCAN": [0.66, 0.49]}, "top_over_the_lowest_form_eV": {"r²SCAN": 2.84}}, {"hop": 5, "between_forms": ["F", "one that isn't listed"], "atoms_that_move_A": [["Si", 2.67], ["Ag", 1.47]], "Ag_at_the_top": {"height_A": 1.03, "neighbours_A": {"Si": [2.43, 2.69, 2.73, 2.74, 2.9, 3.1], "Co": [2.53, 2.59, 2.8, 2.9, 2.98]}, "next_atom_beyond_those_A": 3.5, "Voronoi_volume_A3": 16.3, "Bader_charge_e": -0.18, "moment_muB": 0.0}, "top_over_the_lowest_form_eV": {"r²SCAN": 2.95}}, {"hop": 6, "between_forms": ["E", "D"], "atoms_that_move_A": [["Si", 2.88]], "Si_at_the_top": {"height_A": 1.07, "neighbours_A": {"Co": [2.19, 2.65], "Ag": [2.42], "Si": [2.47, 2.75, 2.85]}, "next_atom_beyond_those_A": 3.0, "Voronoi_volume_A3": 17.0, "Bader_charge_e": 0.35, "moment_muB": -0.01}, "top_over_its_two_ends_eV": {"r²SCAN": [0.94, 1.37]}, "top_over_the_lowest_form_eV": {"r²SCAN": 3.0}}], "lowest_route_along_[001]": {"hops_in_a_repeat": 20, "repeat_A": {"[001]": 10.63, "[1-30]": 0.0}, "highest_hop": 3, "migration_barrier_eV": {"r²SCAN": 2.61, "PBEsol": 2.6, "RPBE": 2.38}}, "lowest_route_along_[1-30]": {"hops_in_a_repeat": 19, "repeat_A": {"[001]": 0.0, "[1-30]": 8.4}, "highest_hop": 6, "migration_barrier_eV": {"r²SCAN": 3.0, "PBEsol": 2.88, "RPBE": 2.77}}}], "result": {"in the perfect crystal": {"migration_barrier_eV": {"r²SCAN": 1.79, "PBEsol": 1.51, "RPBE": 1.49}}, "along [001]": {"migration_barrier_eV": {"r²SCAN": 2.61, "PBEsol": 2.6, "RPBE": 2.38}}, "along [1-30]": {"migration_barrier_eV": {"r²SCAN": 3.0, "PBEsol": 2.88, "RPBE": 2.77}}, "segregation_energy_eV_negative_if_bound": {"r²SCAN": -2.44, "PBEsol": -2.28, "RPBE": -2.09}, "easiest_top_over_the_lowest_state_in_the_perfect_crystal_eV": {"r²SCAN": 0.16, "PBEsol": 0.32, "RPBE": 0.29}, "easiest_direction_less_the_perfect_crystal_eV": {"r²SCAN": 0.81, "PBEsol": 1.09, "RPBE": 0.89}, "agreement": "The methods agree on the sign. In r²SCAN, PBEsol and RPBE the migration barrier is higher along the boundary. They span 0.28 eV, or 26% of the largest.", "with_the_segregation_energy_counted": {"about": "That difference plus the segregation energy is the change in the activation energy of the flux that this defect carries, while it's dilute and in equilibrium with the perfect crystal. A strongly bound one soon fills its sites, and then gains less. Another defect may carry more.", "easiest_direction_less_the_perfect_crystal_eV": {"r²SCAN": -1.63, "PBEsol": -1.19, "RPBE": -1.2}, "agreement": "The methods agree on the sign. In r²SCAN, PBEsol and RPBE that flux has a lower activation energy along the boundary. They span 0.44 eV, or 27% of the largest."}, "log10_rates": {"about": "The common logarithm of (kT/h) exp(−E/kT), per second, with that migration barrier as E. The prefactor is assumed, and entropies and correlation are left out, so it may be off by a few powers of ten. It's for a defect that is already there.", "at_100_C": {"easiest direction": {"r²SCAN": -22.4, "PBEsol": -22.2, "RPBE": -19.3, "spread": 3.1}, "perfect crystal": {"r²SCAN": -11.3, "PBEsol": -7.5, "RPBE": -7.2, "spread": 4.1}}, "at_400_C": {"easiest direction": {"r²SCAN": -6.4, "PBEsol": -6.3, "RPBE": -4.7, "spread": 1.7}, "perfect crystal": {"r²SCAN": -0.3, "PBEsol": 1.8, "RPBE": 2.0, "spread": 2.3}}}}, "structures": {"of": "Ag in place of Si, with one Si vacancy, at the boundary, relaxed in r²SCAN", "cell_A": [[10.6311, 0.0, 0.0], [0.0, 8.4046, 0.0], [0.0, 0.0, 24.8159]], "boundary_at_z_A": 12.41, "symbols": "Co Co Co Co Co Co Co Co Co Co Si Si Si Si Si Si Si Si Si Si Si Si Si Si Si Si Si Si Si Si Co Co Co Co Co Co Co Co Co Co Co Co Co Co Co Co Co Co Co Co Co Co Co Co Co Co Co Co Co Co Co Co Co Co Co Co Co Co Co Co Co Co Co Co Co Co Co Co Si Si Si Si Si Si Si Si Si Si Si Si Si Si Si Si Si Si Si Si Si Si Si Si Si Si Si Si Si Si Si Si Si Si Si Si Si Si Si Si Si Si Si Si Si Si Si Si Si Si Si Si Si Si Si Si Si Si Si Si Si Si Si Si Si Si Si Si Si Si Si Si Si Si Si Si Si Si Si Si Si Si Si Si Si Si Si Si Si Si Si Si Si Si Ag", "lowest_form_A": [[2.72, 0.79, 0.03], [8.02, 0.85, 0.06], [5.47, 6.51, 1.22], [7.83, 4.4, 1.83], [2.63, 4.32, 1.97], [8.08, 4.06, 22.85], [5.45, 6.57, 23.54], [0.08, 6.29, 23.7], [10.61, 3.74, 24.37], [4.04, 4.79, 24.64], [3.66, 7.07, 0.01], [0.06, 6.96, 0.96], [9.3, 2.71, 1.14], [1.3, 2.67, 1.15], [3.94, 2.69, 1.15], [6.72, 2.5, 1.17], [1.42, 0.26, 1.95], [9.24, 0.24, 1.96], [4.04, 0.05, 1.97], [6.64, 0.03, 1.98], [1.36, 8.12, 22.98], [9.35, 8.11, 22.99], [9.25, 2.19, 23.51], [1.4, 2.17, 23.52], [6.73, 2.35, 23.58], [3.94, 2.54, 23.59], [6.38, 4.64, 24.62], [8.87, 5.31, 24.75], [1.8, 5.15, 24.79], [7.25, 7.15, 24.79], [5.31, 1.77, 2.72], [10.6, 1.85, 2.8], [2.65, 7.71, 3.63], [8.0, 7.72, 3.67], [10.59, 5.17, 4.45], [5.3, 5.14, 4.56], [7.94, 2.65, 5.32], [2.65, 2.63, 5.34], [10.61, 0.12, 6.16], [5.29, 0.12, 6.2], [2.63, 5.99, 7.02], [7.95, 6.0, 7.04], [-0.01, 3.48, 7.85], [5.29, 3.48, 7.91], [2.57, 0.9, 8.76], [7.93, 0.94, 8.76], [-0.02, 6.96, 9.54], [5.28, 6.74, 9.63], [8.13, 4.28, 10.4], [2.54, 4.29, 10.47], [5.14, 1.83, 11.15], [10.49, 1.99, 11.32], [-0.06, 4.58, 12.13], [6.55, 3.61, 12.3], [7.81, 7.57, 12.28], [2.56, 7.54, 12.46], [5.13, 1.86, 13.61], [2.7, 4.06, 14.29], [8.04, 4.16, 14.37], [5.3, 6.64, 15.12], [-0.02, 6.74, 15.19], [8.01, 0.73, 15.97], [2.66, 0.73, 16.08], [0.04, 3.29, 16.8], [5.36, 3.3, 16.94], [2.68, 5.79, 17.72], [7.97, 5.79, 17.76], [0.02, 8.31, 18.59], [5.35, 8.3, 18.58], [7.99, 2.4, 19.4], [2.67, 2.4, 19.42], [10.62, 4.89, 20.2], [5.32, 4.92, 20.33], [8.04, 7.49, 21.15], [2.68, 7.46, 21.17], [10.63, 1.38, 21.96], [5.32, 1.64, 22.03], [2.46, 4.05, 22.78], [9.26, 5.99, 2.78], [1.34, 5.98, 2.82], [3.97, 5.96, 2.87], [6.67, 6.0, 3.0], [9.22, 3.52, 3.62], [6.61, 3.48, 3.66], [1.34, 3.5, 3.66], [3.97, 3.46, 3.67], [1.3, 0.97, 4.49], [3.99, 0.97, 4.49], [6.61, 0.96, 4.51], [9.3, 1.0, 4.51], [1.31, 6.84, 5.32], [3.96, 6.84, 5.35], [9.28, 6.84, 5.36], [6.63, 6.86, 5.37], [1.3, 4.32, 6.15], [9.28, 4.32, 6.17], [3.96, 4.3, 6.21], [6.62, 4.31, 6.22], [9.26, 1.8, 7.02], [1.31, 1.79, 7.02], [3.94, 1.78, 7.06], [6.63, 1.8, 7.05], [1.3, 7.67, 7.82], [9.26, 7.7, 7.85], [3.97, 7.66, 7.88], [6.59, 7.65, 7.9], [9.31, 5.18, 8.68], [1.29, 5.18, 8.69], [6.68, 5.12, 8.71], [3.91, 5.12, 8.71], [9.3, 2.6, 9.48], [3.88, 2.66, 9.48], [1.26, 2.62, 9.56], [6.62, 2.68, 9.63], [3.94, 0.05, 10.37], [6.56, 0.06, 10.37], [9.25, 0.18, 10.54], [1.24, 0.21, 10.59], [1.3, 6.11, 11.12], [9.23, 6.12, 11.09], [3.85, 6.02, 11.18], [6.65, 5.81, 11.17], [4.18, 3.75, 12.27], [1.7, 3.06, 12.38], [8.78, 3.15, 12.43], [3.32, 1.23, 12.4], [6.96, 1.31, 12.41], [1.28, 5.79, 13.58], [9.27, 5.95, 13.57], [6.68, 5.75, 13.55], [3.87, 5.91, 13.59], [1.42, 8.3, 14.38], [6.59, 8.36, 14.36], [4.0, 8.38, 14.4], [1.38, 2.41, 15.2], [9.25, 2.49, 15.26], [6.65, 2.5, 15.21], [3.96, 2.47, 15.4], [1.35, 5.0, 16.02], [4.01, 4.95, 16.06], [9.3, 5.01, 16.05], [6.66, 4.97, 16.07], [9.3, 7.48, 16.93], [6.66, 7.46, 16.86], [4.02, 7.47, 16.9], [1.34, 7.46, 16.91], [9.33, 1.58, 17.7], [6.69, 1.56, 17.69], [1.34, 1.59, 17.74], [4.02, 1.58, 17.77], [9.31, 4.08, 18.52], [1.36, 4.09, 18.54], [6.66, 4.12, 18.61], [4.0, 4.11, 18.61], [1.35, 6.61, 19.42], [9.32, 6.62, 19.42], [6.66, 6.62, 19.47], [4.01, 6.62, 19.45], [9.3, 0.73, 20.22], [1.38, 0.7, 20.25], [6.65, 0.74, 20.27], [4.03, 0.73, 20.29], [1.28, 3.18, 21.06], [9.33, 3.19, 21.08], [3.94, 3.26, 21.11], [6.7, 3.26, 21.1], [1.33, 5.76, 21.84], [6.75, 5.73, 21.9], [9.34, 5.73, 21.91], [3.95, 5.67, 22.06], [6.66, 8.32, 22.75], [4.03, 8.33, 22.78], [9.68, 0.53, 13.64]], "top_of_the_easiest_route_A": [[2.72, 0.79, 0.03], [8.02, 0.85, 0.06], [5.47, 6.51, 1.22], [7.83, 4.4, 1.83], [2.63, 4.32, 1.97], [8.08, 4.06, 22.85], [5.45, 6.57, 23.54], [0.08, 6.29, 23.7], [10.61, 3.74, 24.37], [4.04, 4.79, 24.64], [3.66, 7.07, 0.01], [0.06, 6.96, 0.96], [9.3, 2.71, 1.14], [1.3, 2.67, 1.15], [3.94, 2.69, 1.15], [6.72, 2.5, 1.17], [1.42, 0.26, 1.95], [9.24, 0.24, 1.96], [4.04, 0.05, 1.97], [6.64, 0.03, 1.98], [1.36, 8.12, 22.98], [9.35, 8.11, 22.99], [9.25, 2.19, 23.51], [1.4, 2.17, 23.52], [6.73, 2.35, 23.58], [3.94, 2.54, 23.59], [6.38, 4.64, 24.62], [8.87, 5.31, 24.75], [1.8, 5.15, 24.79], [7.25, 7.15, 24.79], [5.32, 1.78, 2.72], [10.61, 1.85, 2.8], [2.67, 7.73, 3.63], [7.99, 7.73, 3.67], [10.6, 5.21, 4.42], [5.31, 5.14, 4.61], [7.93, 2.68, 5.31], [2.68, 2.66, 5.34], [10.62, 0.14, 6.16], [5.31, 0.17, 6.22], [2.67, 6.01, 6.98], [7.96, 6.06, 7.02], [-0.01, 3.56, 7.75], [5.32, 3.44, 8.09], [2.56, 1.03, 8.65], [8.05, 1.03, 8.75], [0.0, 6.93, 9.57], [5.36, 6.83, 9.6], [8.22, 4.49, 10.38], [2.49, 4.5, 10.41], [5.33, 2.05, 10.79], [10.61, 2.24, 11.36], [-0.01, 4.96, 11.69], [6.6, 3.6, 12.28], [7.78, 7.68, 12.49], [2.73, 7.41, 12.78], [4.68, 1.83, 13.34], [2.73, 3.89, 14.22], [8.02, 4.07, 14.34], [5.33, 6.57, 15.2], [0.01, 6.56, 15.19], [7.92, 0.71, 16.0], [2.63, 0.66, 16.18], [0.01, 3.21, 16.89], [5.34, 3.2, 16.89], [2.67, 5.7, 17.72], [7.98, 5.75, 17.76], [-0.02, 8.25, 18.57], [5.33, 8.25, 18.62], [7.97, 2.37, 19.43], [2.66, 2.36, 19.45], [10.62, 4.87, 20.23], [5.32, 4.88, 20.31], [8.02, 7.46, 21.17], [2.67, 7.43, 21.16], [10.63, 1.36, 21.96], [5.32, 1.62, 22.04], [2.46, 4.04, 22.78], [9.25, 6.01, 2.77], [1.37, 6.0, 2.81], [3.99, 5.96, 2.89], [6.66, 6.0, 3.01], [9.23, 3.54, 3.61], [6.61, 3.49, 3.65], [1.34, 3.51, 3.66], [3.99, 3.48, 3.66], [1.32, 1.0, 4.49], [4.0, 0.99, 4.49], [6.62, 0.98, 4.51], [9.3, 1.01, 4.5], [1.32, 6.87, 5.32], [3.99, 6.89, 5.35], [9.3, 6.88, 5.34], [6.63, 6.9, 5.37], [1.34, 4.37, 6.1], [9.27, 4.38, 6.12], [4.0, 4.29, 6.27], [6.62, 4.32, 6.28], [9.3, 1.85, 6.98], [1.3, 1.84, 6.98], [3.96, 1.83, 7.05], [6.67, 1.83, 7.05], [1.32, 7.7, 7.83], [9.31, 7.75, 7.86], [3.97, 7.7, 7.89], [6.66, 7.75, 7.89], [9.36, 5.26, 8.62], [1.3, 5.25, 8.63], [6.71, 5.22, 8.72], [3.94, 5.23, 8.71], [9.39, 2.75, 9.48], [3.69, 2.8, 9.53], [1.25, 2.75, 9.49], [6.93, 2.85, 9.61], [6.73, 0.11, 10.37], [9.44, 0.39, 10.51], [1.54, 6.53, 11.1], [9.1, 6.46, 11.13], [3.95, 6.06, 11.21], [6.66, 5.92, 11.2], [4.16, 3.7, 12.05], [1.6, 3.52, 12.29], [8.91, 3.41, 12.33], [2.47, 1.23, 12.45], [6.7, 1.33, 12.44], [10.5, 1.46, 13.39], [1.32, 5.72, 13.53], [9.35, 5.75, 13.51], [6.69, 5.72, 13.58], [3.97, 5.74, 13.65], [9.19, 8.15, 14.34], [1.41, 8.18, 14.46], [6.57, 8.28, 14.39], [3.98, 8.3, 14.49], [1.33, 2.35, 15.26], [9.25, 2.43, 15.27], [6.55, 2.44, 15.07], [3.94, 2.34, 15.38], [1.36, 4.85, 16.01], [3.99, 4.86, 16.06], [9.29, 4.89, 16.07], [6.68, 4.89, 16.08], [9.29, 7.43, 16.88], [6.64, 7.41, 16.93], [4.01, 7.39, 16.95], [1.31, 7.36, 16.93], [9.28, 1.52, 17.72], [6.65, 1.53, 17.75], [1.31, 1.53, 17.79], [4.01, 1.52, 17.8], [9.29, 4.04, 18.56], [1.34, 4.04, 18.58], [6.64, 4.06, 18.58], [4.01, 4.04, 18.6], [1.34, 6.56, 19.42], [9.3, 6.57, 19.44], [6.66, 6.58, 19.47], [3.98, 6.56, 19.46], [9.3, 0.69, 20.23], [1.35, 0.66, 20.25], [6.64, 0.71, 20.29], [4.01, 0.7, 20.31], [1.28, 3.15, 21.07], [9.33, 3.17, 21.09], [3.93, 3.24, 21.12], [6.7, 3.24, 21.12], [1.32, 5.74, 21.85], [6.72, 5.7, 21.9], [9.33, 5.72, 21.92], [3.97, 5.66, 22.05], [6.66, 8.32, 22.76], [4.03, 8.31, 22.78], [3.75, 0.14, 10.67]]}, "notes_on_the_results": {"doubts": ["For Ag in place of Si, with one Si vacancy, at the boundary: the final single point at its highest point along [1-30] is magnetic, which lowers it by 0.06 eV in r²SCAN, and it wasn't relaxed in that state."]}, "run_times": ["search for forms and paths on the learned potential PET-MAD, 3 runs (95 to 173 atoms): 22 to 13,723 s each on 16 vCPUs (AMD EPYC 9755, Intel Xeon Platinum 8488C).", "r²SCAN relaxations of forms, paths and saddles in the DFT code, 33 runs (95 to 173 atoms): 11 to 270 s each on one H100.", "force constants on the learned potential PET-MAD, from which DFT's optimiser starts, 30 runs (95 to 173 atoms): 36 to 673 s each on 8 vCPUs (AMD EPYC 9755).", "search for forms and paths on the learned potential PET-MAD, 21 runs (95 to 173 atoms): 1 to 4,487 s each on 8 vCPUs (AMD EPYC 9755).", "r²SCAN single point, with a search for lower electronic states, in the DFT code, 14 runs (173 atoms): 48 to 83 s each on one H100.", "PBEsol stresses of the perfect crystal, for its lattice, in the DFT code (3 atoms): 6 s on 16 vCPUs (AMD EPYC).", "PBEsol single point, with a search for lower electronic states, in the DFT code, 5 runs (173 atoms): 22 to 51 s each on one H100.", "RPBE stresses of the perfect crystal, for its lattice, in the DFT code (3 atoms): 6 s on 16 vCPUs (AMD EPYC).", "RPBE single point, with a search for lower electronic states, in the DFT code, 5 runs (173 atoms): 22 to 42 s each on one H100.", "r²SCAN single point, with a search for lower electronic states, in the DFT code (174 atoms): 42 s on one H200.", "PBEsol single point, with a search for lower electronic states, in the DFT code (174 atoms): 25 s on one H200.", "RPBE single point, with a search for lower electronic states, in the DFT code (174 atoms): 19 s on one H200.", "r²SCAN relaxations of forms, paths and saddles in the DFT code, 6 runs (95 atoms): 314 to 549 s each on 8 vCPUs (AMD EPYC 9755).", "r²SCAN single point, with a search for lower electronic states, in the DFT code, 6 runs (95 to 96 atoms): 340 to 1,015 s each on 8 vCPUs (AMD EPYC, AMD EPYC 9755).", "PBEsol single point, with a search for lower electronic states, in the DFT code, 3 runs (95 to 96 atoms): 149 to 271 s each on 8 vCPUs (AMD EPYC, AMD EPYC 9755).", "RPBE single point, with a search for lower electronic states, in the DFT code, 3 runs (95 to 96 atoms): 137 to 428 s each on 8 vCPUs (AMD EPYC, AMD EPYC 9755)."]}